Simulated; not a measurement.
{"formula": "Bi12RuO20", "space_group": "I23", "property": "spin–orbit splittings at the band edges", "method": {"name": "r²SCAN with spin–orbit coupling", "program": "dft", "known_error": "In our tests on 11 semiconductors with no atom heavier than tellurium, r²SCAN's split-off energies were typically 5% under the measured ones (in Carrier and Wei, arXiv:cond-mat/0403409), while its gaps are usually too narrow, and its spin splittings have had only one test against measurement (Sakano et al., arXiv:1205.3005)."}, "notes": ["The bands, and so the gap, were made self-consistent with spin–orbit coupling, with no atom moved.", "Coordinates of k are in the reciprocal axes of the conventional cell.", "The remaining notes are on the crystal's structure and ground state.", "The gap in r²SCAN is typically 20 to 30% too narrow, by our tests.", "With spin–orbit coupling a gap in r²SCAN is usually too narrow, so it needn't be nearer the real one than the gap without."], "caution": "The crystal's structure or ground state is in some doubt; see the notes after the results.", "values": {"r²SCAN_gap_without_the_coupling_eV": 1.12, "r²SCAN_gap_with_the_coupling_eV": 0.86, "valence_top_at": "near k = (0.5, 0.46, 0.46)", "conduction_bottom_at": "near k = (0.67, 0, 0)", "valence_spin_splitting_meV": 4, "conduction_spin_splitting_meV": 110}, "structure": {"cell": {"a": 10.234}, "sites": [["Bi", "24f", 0.0166, 0.176, 0.3199], ["Ru", "2a", 0, 0, 0], ["O", "8c", 0.192, 0.192, 0.192], ["O", "8c", 0.3938, 0.3938, 0.3938], ["O", "24f", 0.0117, 0.3663, 0.7458]], "relaxed_in": "r²SCAN", "starting_structure": "a calculated one from the Materials Project"}, "ground_state": {"method": "r²SCAN", "program": "dft", "energy_above_hull_meV_per_atom": 41, "magnetic_order": "none"}, "notes_on_the_results": {"notes": ["Without the coupling, neither edge is a threefold level that lies clear of the other bands, so no split-off energy is given.", "Spins at the valence edge: the band's two branches lie 3.6 meV apart. The edge is a valley away from the k-points at which time reversal makes them meet, so it has no linear coefficient.", "Spins at the conduction edge: the band's two branches lie 113 meV apart. The edge is a valley away from the k-points at which time reversal makes them meet, so it has no linear coefficient.", "The remaining notes are on the crystal's structure and ground state.", "One compound that might be among its lowest competing phases, Bi₁₅Ru₁₆O₅₅ (from the Materials Project, space group Cm, with 172 atoms in its primitive cell), went uncalculated, so the energy above the hull may be too low.", "The ground state's band edges weren't searched for again with spin–orbit coupling, so its gap with that may be too wide."]}, "run_times": {"this_property": ["r²SCAN+SOC single point with band energies (33 atoms, 3×3×3 k-mesh, with a search for the band edges over many further k-points): 2.0 min on 16 vCPUs (AMD EPYC)."]}}